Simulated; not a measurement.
{"formula": "Y2Pd3AlGe4", "space_group": "P-4m2", "property": "optical response and colour of a metal", "method": {"name": "r²SCAN", "program": "dft", "known_error": "In our tests on 21 metals, its reflectance near 633 nm missed the measured one by 4 percentage points in the median, but by 19 to 28 in copper, TiN and AuAl₂, and in an earlier test by 38 in VN."}, "notes": ["The spectrum is that of independent particles, without local fields or spin–orbit coupling. The free electrons' damping isn't calculated, but taken as 0.1 eV. The transitions between bands are smeared by 0.1 eV, and their lifetimes, which would smooth peaks and dips, are left out.", "A reflectance is a flat surface's at normal incidence, and the colour is that of its mirror reflection in daylight. They and ε are means over polarisations. The film is free-standing and has that mean ε, and the sunlight is AM1.5G. The sphere is far smaller than the wavelength, and a value for a range is a mean over photon energy.", "The lowest plasmon is taken as the first energy at which ε₁ rises through zero with an ε₂ under 2, or under 5 if that zero is sharp. The strongest peak of energy loss can lie far higher. Over 8 eV ε₁ often grazes zero, so the plasmon can be many eV wide, and another zero could have counted. Its energy hasn't been tested against measurement."], "structure": {"cell": {"a": 4.019, "c": 11.29}, "sites": [["Y", "2g", 0, 0.5, 0.2459], ["Pd", "1a", 0, 0, 0], ["Pd", "2g", 0, 0.5, 0.6407], ["Al", "1b", 0.5, 0.5, 0], ["Ge", "1c", 0.5, 0.5, 0.5], ["Ge", "1d", 0, 0, 0.5], ["Ge", "2g", 0, 0.5, 0.8563]], "relaxed_in": "r²SCAN", "starting_structure": "a calculated one from the Alexandria database"}, "values": {"unscreened_plasma_energy_of_free_electrons_eV": 4.02, "least_unscreened_plasma_energy_over_polarisations_eV": 2.13, "polarisation_of_plasmon_and_onset": "across c", "lowest_plasmon_eV": 15.48, "interband_onset_eV": null, "reflectance_percent": {"450 nm": 49, "550 nm": 47, "633 nm": 51, "650 nm": 51}, "permittivity_at_633_nm": {"ε1": 2.2, "ε2": 19}, "interband_ε2": {"0.5 eV": 45, "0.75 eV": 40, "1 eV": 30, "1.25 eV": 21, "1.5 eV": 19, "2 eV": 19, "3 eV": 14, "5 eV": 8.3}, "colour_CIELAB": {"L*": 75, "a*": 3, "b*": 0, "C*": 3}, "sunlight_absorbed_by_an_opaque_piece_percent": 45, "daylight_through_a_10_nm_film_percent": 27, "width_of_hyperbolic_range_eV": 0.0, "absorption_of_a_small_sphere_in_water_um2_per_um3": {"400 to 700 nm": 15, "700 to 1350 nm": 6.1}, "mean_interband_ε2_from_800_to_2500_nm": 30}, "ground_state": {"method": "r²SCAN", "program": "dft", "energy_above_hull_meV_per_atom": 52, "magnetic_order": "none"}, "notes_on_the_results": {"notes": ["The free electrons' plasma energy is 4.02 eV (4.7 across c and 2.1 along c). The plasmon is given for light polarised across c, where the crystal conducts best. That polarisation's ε₁ first rises through zero at 1.62 eV, but with an ε₂ of 18 that is too damped to count as a plasmon. The lowest zero that is sharp, or has little loss, is the plasmon at 15.48 eV.", "Up to 8 eV, the mean ε₂ of the transitions between bands has a local peak of 44 at 0.5 eV. For light polarised across c, the ε₂ of the transitions between bands is already over 1 at 0.3 eV, the lowest energy that is looked at, so no onset is given. A clear window, in which it stays under 1 just above the plasmon, is looked for only where the plasmon lies under 5 eV.", "The absorption of a small sphere of it in water has no strong, clear peak between 0.5 and 5 eV, but rises to 56 μm² per μm³ by 5 eV. The sphere's plasmon needs ε₁ near −3.5 and a small ε₂.", "From 0.3 eV, the lowest energy that is looked at, to 1.62 eV, ε₁ is negative for one polarisation and positive for another, and that is the widest of several such stretches. But to count as hyperbolic it has to be larger in size than ε₂ in both, and no such range is 0.05 eV wide. Within that stretch it comes nearest at 0.83 eV, where ε is −19 + 44i across c and 16 + 39i along c."]}, "run_times": {"this_property": ["r²SCAN single point with independent-particle optics (10 atoms, 324 k-points, 162-point k-mesh for the optics, 148 bands, k·p interpolation between the k-points): 1.7 min on 4 vCPUs (AMD EPYC)."]}}